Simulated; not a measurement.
{"formula": "Cu2MgSiSe4", "space_group": "Pmn2_1", "property": "point defect", "of": {"defect": "Zn on Cu's site"}, "method": {"name": "HSE06 supercell at one k-point, with the atoms relaxed from where r²SCAN left them after a search in PBEsol, and corrected for its size, with r²SCAN's changes of energy in a larger supercell of 160 atoms", "program": "VASP 6.6.1, with our DFT code for the band gap and the permittivities, and pydefect 0.10.1 for the correction", "known_error": "Twenty donors' levels were 0.13 eV from measured ones on average, but the eight deeper than 0.1 eV were 0.3 off and the worst 1.2; those tests had no larger supercell and no relaxation in the hybrid."}, "notes": ["Charges from +1 to −1 were calculated, in a supercell of 64 atoms whose images lie 12.3 Å apart. There, at one mean-value k-point, away from Γ, VASP relaxed 16 defect structures with PBEsol, and then, with r²SCAN, the best at each charge that the defect held. A relaxation stops, often at its first step in the second functional, once it is predicted to gain under 4 meV more in the first or 8 meV in the second, and that gain is counted. One that runs out of steps may have up to 50 meV left. The size correction (after Kumagai and Oba) uses a static permittivity of 8.8 to 9.3 by axis.", "Only the nearest neighbours are listed, so longer bonds may be left out.", "The remaining notes are on the crystal's structure and ground state.", "r²SCAN puts Cu's and Ag's filled d levels too high, so such a compound's gap is typically 0.6 to 1.1 eV too narrow, and can close."], "caution": "Some of these results are doubtful; see the notes after them.", "structure": {"cell": {"a": 7.955, "b": 6.782, "c": 6.514}, "sites": [["Cu", "4b", 0.2474, 0.177, 0], ["Mg", "2a", 0, 0.3461, 0.4889], ["Si", "2a", 0, 0.6764, 0.9913], ["Se", "2a", 0, 0.3533, 0.8868], ["Se", "2a", 0, 0.6967, 0.344], ["Se", "4b", 0.2315, 0.8409, 0.8678]], "relaxed_in": "r²SCAN", "starting_structure": "a measured one from the Crystallography Open Database"}, "values": {"host_band_gap_eV": 2.18, "stable_charges": [1, 0], "further_charges_may_be_stable": true, "transition_levels": [{"charges": "+1/0", "above_valence_band_eV": null, "below_conduction_band_eV": null}]}, "ground_state": {"method": "r²SCAN", "program": "our DFT code", "energy_above_hull_meV_per_atom": 14, "magnetic_order": "none"}, "notes_on_the_results": {"notes": ["VASP then relaxed the perfect cell and four of the defect's structures in HSE06, on the same lattice. The perfect cell's atoms moved by up to 0.02 Å, which gained 0.08 eV, and the defect's structures were given the same moves beforehand. The valence-band top is the perfect cell's highest level, moved by r²SCAN's step from its k-point to the true top. The gap of 2.18 eV is HSE06's by our DFT code on r²SCAN's structure, plus the 0.08 eV by which relaxing widened it at the cell's k-point.", "With r²SCAN, VASP also relaxed the states that are stable or nearly so in a larger supercell, of 160 atoms whose images lie 15.9 Å apart, and corrected them likewise. That changed their energies by −0.01 eV at +1, +0.03 eV at 0 and +0.10 eV at −1. HSE06 wasn't run in that cell, and its energies at those charges are given the same changes.", "As the Fermi level rises through the gap, the defect's charge goes from +1 to 0. (+1/0) isn't settled: at a charge of 0, the search for a trapped electron found only one that has at most a quarter of its orbital on any one atom, and whose depth this method can't give. It isn't known whether the defect can turn negative.", "Counting from the valence-band top, the study from r²SCAN's energies, in HSE06's gap of 2.10 eV on r²SCAN's structure, has (+1/0) not settled.", "At a charge of +1, it has 4 Se at 2.44 to 2.47 Å, where Cu had 4 Se at 2.42 to 2.45 Å.", "At a charge of −1 it can rearrange, but the best such structure that was found misses being stable by 0.08 eV where it comes nearest: it has 1 Cu at 2.52 Å, 3 Se at 2.54 to 2.69 Å, 1 Mg at 2.91 Å and 1 Si at 3.01 Å, where Cu had 4 Se at 2.42 to 2.45 Å (of which 1 Se is now 4.03 Å away), and lies 1.8 Å off the site.", "The defect's own relaxation in HSE06 gained 0.01 eV at +1, 0.12 eV at 0 and 0.02 eV at −1.", "These further numbers aren't settled. By HSE06's own states, at +1, 0 and −1, (+1/0) lies 0.05 eV inside the conduction band."]}, "run_times": {"this_property": ["Our DFT code, r²SCAN single point (16 atoms, 36 k-points): 23 s on 4 vCPUs (AMD EPYC).", "Our DFT code, HSE06 single point with band energies (16 atoms, 54 k-points, bands at 5 k-points): 5.0 min on 16 vCPUs (AMD EPYC).", "Our DFT code, r²SCAN single point with band energies (16 atoms, 54 k-points, bands at 4 k-points): 20 s on 4 vCPUs (AMD EPYC).", "Our DFT code, r²SCAN DFPT Γ-point phonons, permittivity and Born charges with their ground state (16 atoms, 72 k-points, further k-points of its own for the field's response): 10 min on 4 vCPUs (Intel Xeon 6975P-C).", "pydefect, finite-size charge corrections, 25 runs: 2 to 4 s each on 4 vCPUs, summing to 71 s.", "Its runs, timed or not, include those on the perfect crystal, and the semilocal search for the defect's structures."]}}